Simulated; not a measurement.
{"formula": "CuMg14AlO16", "space_group": "Pmmm", "property": "electronic permittivity and Born charges", "method": {"name": "HSE06 perturbation theory, with the ions held, on the structure from r²SCAN", "program": "dft", "known_error": "In our tests of HSE06 on 19 crystals without moments, the electronic permittivity was typically 2% from the measured one, and at worst 35% too low."}, "notes": ["The indices and the reflectance, at normal incidence, hold well below the gap and above the vibrations, and the polarisability is by Clausius and Mossotti's relation. A single permittivity is a mean over directions, and the single index and the reflectance follow from the mean electronic permittivity. The principal indices are listed lowest first, and the birefringence is their spread.", "Tensors have x along a and y in the plane of a and b, and a Born tensor is that of the atom at its site's listed position, with a row for each direction of the field. An element's sites are numbered in the structure's order.", "The structure's stability wasn't tested in HSE06.", "The remaining notes are on the crystal's structure and ground state.", "r²SCAN binds monovalent Cu in oxides too weakly against divalent Cu and the metal, by about 0.1 eV for each Cu atom in our test against measurement. So it makes Cu₂O unstable against CuO and Cu, though the real one is stable.", "r²SCAN puts Cu's and Ag's filled d levels too high, so such a compound's gap is typically 0.8 to 1.5 eV too narrow, and can close."], "caution": "Some of these results are doubtful; see the notes after them.", "values": {"electronic_permittivity": 3.12, "refractive_index": 1.77, "principal_refractive_indices": [1.764, 1.764, 1.773], "birefringence": 0.01, "reflectance_below_the_gap": 0.077, "electronic_polarisability_Å3_per_formula_unit": 29.4, "electronic_permittivity_tensor": [[3.14, 0, 0], [0, 3.11, 0], [0, 0, 3.11]], "born_charges_e": [{"site": "Cu", "mean": 1.14, "tensor": [[1.23, 0, 0], [0, 1.2, 0], [0, 0, 0.97]]}, {"site": "Mg1", "mean": 2.0, "tensor": [[1.97, 0, 0], [0, 2.05, 0], [0, 0, 1.98]]}, {"site": "Mg2", "mean": 2.04, "tensor": [[2.01, 0, 0], [0, 2.11, 0], [0, 0, 2.0]]}, {"site": "Mg3", "mean": 1.99, "tensor": [[2.02, 0, 0], [0, 2.03, 0], [0, 0, 1.93]]}, {"site": "Mg4", "mean": 2.01, "tensor": [[1.99, 0, 0], [0, 2.0, 0], [0, 0, 2.04]]}, {"site": "Mg5", "mean": 2.02, "tensor": [[2.02, 0, 0], [0, 1.94, 0], [0, 0, 2.1]]}, {"site": "Mg6", "mean": 2.01, "tensor": [[1.99, 0, 0], [0, 2.04, 0], [0, 0, 2.0]]}, {"site": "Mg7", "mean": 2.02, "tensor": [[1.99, 0, 0], [0, 2.02, 0.02], [0, 0.02, 2.05]]}, {"site": "Al", "mean": 3.02, "tensor": [[3.13, 0, 0], [0, 2.97, 0], [0, 0, 2.94]]}, {"site": "O1", "mean": -1.91, "tensor": [[-2.19, 0, 0], [0, -1.81, 0], [0, 0, -1.73]]}, {"site": "O2", "mean": -2.12, "tensor": [[-2.54, 0, 0], [0, -1.86, 0], [0, 0, -1.97]]}, {"site": "O3", "mean": -2.03, "tensor": [[-2.02, 0, 0], [0, -2.11, 0], [0, 0, -1.96]]}, {"site": "O4", "mean": -2.01, "tensor": [[-1.98, 0, 0], [0, -2.03, 0], [0, 0, -2.02]]}, {"site": "O5", "mean": -2.01, "tensor": [[-1.99, 0, 0], [0, -2.19, 0], [0, 0, -1.85]]}, {"site": "O6", "mean": -2.06, "tensor": [[-1.94, 0, 0], [0, -2.25, 0], [0, 0, -2.0]]}, {"site": "O7", "mean": -2.08, "tensor": [[-1.94, 0, 0], [0, -1.85, 0], [0, 0, -2.44]]}, {"site": "O8", "mean": -2.02, "tensor": [[-1.98, 0, 0], [0, -2.07, 0], [0, 0, -2.0]]}, {"site": "O9", "mean": -1.99, "tensor": [[-1.97, 0, 0], [0, -1.98, -0.02], [0, -0.02, -2.0]]}]}, "structure": {"cell": {"a": 4.176, "b": 8.404, "c": 8.468}, "sites": [["Cu", "1a", 0, 0, 0], ["Mg", "1e", 0, 0.5, 0], ["Mg", "1g", 0, 0.5, 0.5], ["Mg", "2o", 0.5, 0.2472, 0], ["Mg", "2p", 0.5, 0.2499, 0.5], ["Mg", "2s", 0.5, 0, 0.2447], ["Mg", "2t", 0.5, 0.5, 0.248], ["Mg", "4u", 0, 0.2477, 0.2453], ["Al", "1c", 0, 0, 0.5], ["O", "1b", 0.5, 0, 0], ["O", "1d", 0.5, 0, 0.5], ["O", "1f", 0.5, 0.5, 0], ["O", "1h", 0.5, 0.5, 0.5], ["O", "2m", 0, 0.262, 0], ["O", "2n", 0, 0.237, 0.5], ["O", "2q", 0, 0, 0.2844], ["O", "2r", 0, 0.5, 0.2558], ["O", "4v", 0.5, 0.2486, 0.2507]], "relaxed_in": "r²SCAN", "starting_structure": "a calculated one from the Materials Project"}, "ground_state": {"method": "r²SCAN", "program": "dft", "energy_above_hull_meV_per_atom": 55, "magnetic_order": "none"}, "notes_on_the_results": {"notes": ["Where the gap without exact exchange is narrow or closed, as it is here, HSE06's electronic permittivity can be far off.", "The remaining notes are on the crystal's structure and ground state.", "Learned potentials relaxed some other structures of this formula and put them higher, and DFT didn't calculate them, so one may still be lower."]}, "run_times": {"this_property": ["HSE06 single point (32 atoms, 24 k-points): 32 s on 16 vCPUs (Intel Xeon).", "HSE06 DFPT permittivity and Born charges with their ground state (32 atoms, 24 k-points, further k-points of its own for the field's response): 1.9 min on 32 vCPUs (Intel Xeon).", "Together these used 68 vCPU-minutes."]}}